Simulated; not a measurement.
{"formula": "FeHfCl6", "space_group": "C2/c", "property": "altermagnetism and spin splitting", "method": {"name": "r²SCAN+U+rVV10 (U = 2.5 eV on Fe)", "program": "dft", "known_error": "Its classing of a given order agreed with a second analysis for all 137 antiferromagnets in our tests, so it is as sure as the calculated order and structure."}, "notes": ["These values belong to the calculated collinear order, which may well not be the real one, and another order would have others.", "In the calculated order, spins are opposed in all of the Fe–Fe pairs at 5.84 Å and in none at 6.26 Å. The real crystal's pattern can be another.", "The values leave out spin–orbit coupling.", "The remaining notes are on the crystal's structure and ground state.", "The crystal's structure is within 0.1 Å of space group P-31c.", "In our tests on five chlorides and bromides, the gap in r²SCAN with a U was up to 1.5 eV too narrow.", "r²SCAN+U+rVV10 can choose the wrong magnetic order, or give one to a crystal that really has none.", "With a U, an order of the d orbitals can distort a crystal far more than it really does."], "caution": "The crystal's structure or ground state is in some doubt; see the notes after the results.", "values": {"is_altermagnet": false, "largest_spin_moment_within_a_sphere_μB": 3.61}, "structure": {"cell": {"a": 6.262, "b": 10.839, "c": 11.688, "beta": 90.21}, "sites": [["Fe", "4e", 0, 0.0005, 0.25], ["Hf", "4e", 0, 0.3363, 0.25], ["Cl", "8f", 0.1467, 0.1691, 0.3695], ["Cl", "8f", 0.1721, 0.4893, 0.3724], ["Cl", "8f", 0.1773, 0.1581, 0.8695]], "relaxed_in": "r²SCAN+U+rVV10 (U = 2.5 eV on Fe)", "starting_structure": "a measured one from the Crystallography Open Database"}, "ground_state": {"method": "r²SCAN+U+rVV10", "program": "dft", "energy_above_hull_meV_per_atom": 0, "magnetic_order": "antiferromagnetic", "kind_of_order_is_decided_in_this_method": false}, "notes_on_the_results": {"notes": ["It isn't an altermagnet, since an inversion takes one spin's atoms to the other's, which makes the two spins' bands the same at every k-point. None of the orders that were searched is one.", "The remaining notes are on the crystal's structure and ground state.", "The crystal's relaxation began in space group P-31c with 16 atoms in the primitive cell, and didn't keep that symmetry.", "The magnetic order is undecided, since the lowest states are too close to rank with confidence."]}}